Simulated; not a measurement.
{"property": "XPS core-level shifts at a defect", "host": "4H-SiC", "formula": "SiC", "space_group": "P6_3mc", "defect": "Ga on a site of Si next to P on a site of Si", "symbol": "Ga_Si–P_Si(0)", "charge": 0, "series": ["Core-level shifts of Ga in 4H-SiC", "Core-level shifts of P in 4H-SiC", "Core-level shifts of the host's atoms around a guest on a site of Si next to P on a site of Si in 4H-SiC"], "method": "Every value is calculated by DFT, and not measured, in the plane-wave PAW program VASP 6.6.1. The cell has 160 sites, on a lattice from r²SCAN in our DFT code, with one mean-value k-point, a cutoff of 410 eV, a finer grid for the density than usual and the PAW files C, Ga_d_GW, P_GW and Si_GW. The start is the lowest state of this charge in an earlier search of many sites, shapes and spins, in r²SCAN and HSE06. Its relaxation is in the meta-GGA r²SCAN, as a closed shell. That state's bonds, charges and core levels are used to choose at most three atoms, within 5.5 Å of the defect. On that structure, r²SCAN, the screened hybrid HSE06 and the GGA PBEsol give each one's binding energy as the difference of two total energies (ΔSCF), without and with a whole core hole. Its electron leaves the cell, the valence electrons relax, and the atoms and the other core electrons are held. The hole has no spin, and there is no spin–orbit coupling. Such an energy holds a constant of the PAW file, so only its shift is given, from a reference in the same supercell. Our own code aligns each cell with the perfect one by its far atoms' core levels, and takes out the potential of a charged defect's images, as Kumagai and Oba's point charges (Phys. Rev. B 89, 195205) in the crystal's calculated static permittivity. Bader charges are from critic2, with the smooth valence density summed in the whole density's basins, so they can differ from all-electron ones. The warm-ups start from neutral atoms' density, which in a charged cell draws a harmless warning from VASP's mixer (BRMIX).", "definitions": "A positive shift is to a higher binding energy. It's that between two peaks of one sample, with one Fermi level, in the limit of few defects. A defect that moves the Fermi level also moves all the peaks together, which isn't counted. A charged defect's own potential is counted, with no screening by free carriers or by a nearby defect of the other sign. The initial-state part is from the Kohn–Sham core level in the ground state, and the screening part is the rest, which is negative where the electrons screen the hole better than at the reference. The final state is the one that an SCF with a closed shell reached, and there are no satellites, widths or intensities. Few atoms lie beside a dilute defect, so a shift doesn't show that its peak could be seen. A small v is a vacancy.", "lab_check": "This method missed its lab check, whose mark was a mean miss of 25%. On 36 shifts of a host's atom with one or two known bonds changed, r²SCAN's mean miss was 0.63 eV, or 56% of the measured shifts' mean size (59% in HSE06 and 52% in PBEsol). Of the 34 that were measured at 0.3 eV or more, it gave 33 the right sign and 1 almost no shift, but it gave the smaller shift of Si–H in silicon the wrong sign. All are lines of O, C, Si, Ge or As, so no metal's line was checked, and none was measured at a lone defect in a bulk crystal. They are of the same bond at a surface, at an interface or in a film, where its strain, screening and charge differ. Our shift was too large in 13 of the 14 where our defect was charged (mostly O–H), and too small in 15 of the 22 where it was neutral. On 6 shifts between two forms of a guest, mostly in heavily doped or implanted samples, r²SCAN's mean miss was 2.55 eV (89%), with every sign right. Most of that miss is from two shifts in SiO₂ between forms of opposite charge, which it made about 2.5 times too large.", "known_error": "In our tests in r²SCAN, a cell about twice as large moved 35 shifts at 16 charged defects by a mean 0.02 eV (1.5% of their mean size) and at most 0.08, and 12 shifts at 6 neutral ones by a mean 0.04 eV (6%) and at most 0.15, at a deep defect in silicon. A cutoff of 600 eV with harder PAW files for the light elements moved 20 shifts by a mean 0.01 eV (0.7%). Like atoms' core levels in the perfect cells differ by up to 0.04 eV, and mostly by under 0.01, so a shift of under 0.1 eV means little. Searching 61 defects again, with three times the random moves, found a lower state at 7 of their 183 stable charges (4%).", "notes": ["In our tests on a few gas molecules, the frozen core of this PAW file for P made P 2p shifts about 8% larger than all-electron ΔSCF's in PySCF."], "lines": [{"line": "Ga 2p", "atom": "Ga1", "which": "the defect's own Ga", "neighbours_in_r²SCAN": "4 C at 1.99 to 2.03 Å", "Bader_charge_in_r²SCAN_e": 1.25, "against": "the line of Ga_Si(-1) in the same crystal", "shift_eV": {"r²SCAN": 0.47, "HSE06": 0.48, "PBEsol": 0.46}, "agreement_between_methods": "The three methods agree on the sign. They span 0.02 eV, or 4% of their mean size.", "parts_in_r²SCAN_eV": {"initial_state": 0.47, "screening": 0.0}, "alignment_and_images_included_in_r²SCAN_eV": 0.34, "reference_sites_in_r²SCAN": [{"neighbours": "4 C at 2.00 to 2.01 Å", "Bader_charge_e": 1.25}]}, {"line": "P 2p", "atom": "P2", "which": "the defect's own P", "neighbours_in_r²SCAN": "4 C at 1.78 to 1.83 Å", "Bader_charge_in_r²SCAN_e": 2.42, "against": "the line of P_Si(+1) in the same crystal", "shift_eV": {"r²SCAN": -0.49, "HSE06": -0.49, "PBEsol": -0.48}, "agreement_between_methods": "The three methods agree on the sign. They span 0.01 eV, or 2% of their mean size.", "parts_in_r²SCAN_eV": {"initial_state": -0.5, "screening": 0.01}, "alignment_and_images_included_in_r²SCAN_eV": -0.35, "reference_sites_in_r²SCAN": [{"neighbours": "4 C at 1.82 Å", "Bader_charge_e": 2.38}]}, {"line": "C 1s", "atom": "C3", "which": "the C whose bonds the defect changes most, or one of several such, which is on or near a site of its own, 1.8 Å from the nearest part of the defect", "neighbours_in_r²SCAN": "1 P at 1.78 Å, 2 Si at 1.88 Å and 1 Ga at 2.03 Å", "Bader_charge_in_r²SCAN_e": -2.36, "against": "the line of C on the same kind of site in the perfect crystal", "shift_eV": {"r²SCAN": 0.24, "HSE06": 0.23, "PBEsol": 0.24}, "shift_from_the_mean_line_of_all_its_sites_eV": {"r²SCAN": 0.26, "HSE06": 0.26, "PBEsol": 0.27}, "agreement_between_methods": "The three methods agree on the sign. They span 0.01 eV, or 4% of their mean size.", "parts_in_r²SCAN_eV": {"initial_state": 0.33, "screening": -0.09}, "alignment_and_images_included_in_r²SCAN_eV": -0.01, "reference_sites_in_r²SCAN": [{"share": 0.5, "neighbours": "4 Si at 1.88 to 1.90 Å", "Bader_charge_e": -2.77, "shift_from_the_mean_eV": -0.03}, {"is_this_atom's": true, "share": 0.5, "neighbours": "4 Si at 1.89 Å", "Bader_charge_e": -2.77, "shift_from_the_mean_eV": 0.03}]}], "structure_in_r²SCAN": {"shape": "One Ga lies on a 4-fold site of Si, with 4 C at 1.99 to 2.03 Å. One P lies on a 4-fold site of Si, with 4 C at 1.78 to 1.83 Å. Those two atoms are 3.10 Å apart. The site of Si that holds Ga is of kind 2 of 2, which has 4 C at 1.89 to 1.90 Å in the perfect crystal. The site of Si that holds P is of kind 1 of 2, which has 4 C at 1.88 to 1.89 Å in the perfect crystal.", "largest_force_eV_per_Å": 0.02, "triplet_above_the_closed_shell_at_this_structure_and_k_point_eV": 2.97, "nearest_and_most_shifted_atoms": {"columns": "atom, x, y and z (Å from the defect's middle), Bader charge (e), and initial-state shift (eV; C 1s, Ga 2p, P 2p and Si 2p) from its own site in the perfect crystal, or for one of the defect's own atoms from its reference", "rows": ["Ga1 0.784 0.452 1.257 +1.25 +0.47", "P2 -0.784 -0.452 -1.257 +2.42 -0.50", "C3 -0.854 -0.494 0.519 -2.36 +0.33", "C4 -2.265 -1.306 -1.889 -2.53 +0.79", "C5 0.714 -1.301 -1.868 -2.51 +0.84", "C6 -0.770 1.270 -1.868 -2.50 +0.84", "C7 2.401 -0.495 0.589 -2.56 -0.52", "C8 0.772 2.326 0.589 -2.56 -0.52", "C9 0.769 0.443 3.254 -2.55 -0.49", "Si10 -2.321 0.441 1.235 +2.77 +0.02", "Si11 -0.777 -2.231 1.236 +2.77 +0.02", "Si12 -2.301 -3.120 -1.255 +2.77 +0.19", "Si13 -3.854 -0.431 -1.257 +2.77 +0.19", "Si14 2.327 -0.435 -1.247 +2.78 -0.02", "Si15 0.787 2.234 -1.247 +2.78 -0.02", "Si16 2.304 3.123 1.248 +2.78 -0.22", "Si17 2.304 -0.440 3.786 +2.78 -0.22"]}, "references": {"Ga_Si(-1)": "One Ga lies on a 4-fold site of Si, with 4 C at 2.00 to 2.01 Å. The site of Si that holds Ga is of kind 2 of 2, which has 4 C at 1.89 to 1.90 Å in the perfect crystal.", "P_Si(+1)": "One P lies on a 4-fold site of Si, with 4 C at 1.82 Å. The site of Si that holds P is of kind 1 of 2, which has 4 C at 1.88 to 1.89 Å in the perfect crystal."}, "primitive_cell_Å": ["3.0779 0.0000 0.0000", "-1.5390 2.6655 0.0000", "0.0000 0.0000 10.0772"], "supercell_matrix": [[0, 4, 0], [2, -1, -1], [-5, -2, 0]], "nearest_image_Å": 12.3}, "run_times": ["r²SCAN relaxation in VASP, with core levels and a triplet's single point, 3 runs (160 atoms): 367 to 440 s each on 16 vCPUs (AMD EPYC, Intel Xeon).", "r²SCAN relaxation of the perfect cell in VASP, with core levels (160 atoms): 178 s on 16 vCPUs (AMD EPYC).", "r²SCAN single point in VASP, and its Bader charges in critic2, 4 runs (160 atoms): 277 to 429 s each on 16 vCPUs (AMD EPYC).", "r²SCAN single points without a core hole and with each, in VASP, from a semilocal warm-up, 4 runs (160 atoms): 264 to 1,021 s each on 16 vCPUs (AMD EPYC, Intel Xeon).", "HSE06 single point without a core hole, in VASP, from a semilocal warm-up, 4 runs (160 atoms): 517 to 788 s each on 16 vCPUs (AMD EPYC, Intel Xeon).", "HSE06 single point with a core hole, in VASP, from a semilocal warm-up, 7 runs (160 atoms): 405 to 841 s each on 16 vCPUs (AMD EPYC, Intel Xeon).", "PBEsol single points without a core hole and with each, in VASP, from a semilocal warm-up, 4 runs (160 atoms): 139 to 689 s each on 16 vCPUs (AMD EPYC, Intel Xeon).", "PBEsol single point without a core hole, in VASP, from a semilocal warm-up (160 atoms): 79 s on 16 vCPUs (AMD EPYC)."]}